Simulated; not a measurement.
{"series": "Si3H8* + Cl* → SiH3SiH2SiH2* + HCl* on NiSi(111)", "what_changes": "the layer that covers the face", "about": "These values are gathered from the members' own records, and the series may have further members that aren't given here. A pair of members is compared in the methods that have both. The methods disagree on it if two put it in opposite orders, each by more than any stated margin, and it's otherwise too close to tell if one is within that margin. Signs are counted likewise. A percentage is null where the mean size is within the margin. Agreement between methods doesn't show that they're right.", "quantities": [{"quantity": "the top above the reactants, in eV", "methods_and_checks": ["Plane-wave PAW DFT. rev-vdW-DF2 made the structures and vibrations, from starts that learned potentials proposed, and r²SCAN+rVV10, optB88-vdW and RPBE are single points on those structures. optB88-vdW is close kin to rev-vdW-DF2, so their agreement shows little. RPBE has no dispersion, so it binds large fragments too weakly, to the slab and to each other. A star marks what is adsorbed. Energies are electronic, with no zero-point energy unless they say so. PET-MAD ran with D3 dispersion. A covered cell keeps its whole layer, and no barrier to getting through that is counted. Against 15 barriers of small molecules on Ru, Rh, Ir and NiAl, derived from measurements (three are those of functionals that match molecular beams, one of them RPBE), the mean absolute error was 0.41 eV (46% of the mean size) in rev-vdW-DF2, 0.50 (55%) in r²SCAN+rVV10, 0.35 (39%) in optB88-vdW and 0.16 (18%) in RPBE. On average rev-vdW-DF2 put the 7 from the gas 0.56 eV (77%) too low, the 5 splittings on the surface 0.29 eV (31%) too low and the 3 recombinations 0.28 eV (22%) too high. In rev-vdW-DF2, 29 differences between them of over 0.2 eV (0.87 on average) were 58% off, and 86% had the right sign. So rev-vdW-DF2 missed our pass mark (0.2 eV and 25%, with differences under 50% off and 85% right in sign). RPBE met it. Trends between faces are barely tested. No measured case had a halogen, a precursor or a large ligand, or was on Mo or a silicide. That check is of clean faces. Among spectators only two values were checked, water's binding among O on Ru and CO's barrier to burning among O on Rh (with 0.44 of a layer, against the measured 0.5), and the mean absolute error was 0.18 eV (20% of the mean size) in rev-vdW-DF2, 0.33 (37%) in r²SCAN+rVV10, 0.18 (21%) in optB88-vdW and 0.27 (30%) in RPBE. These are too few for a pass."], "members": [{"member": "none", "rev-vdW-DF2": 1.23, "r²SCAN+rVV10": 1.3, "optB88-vdW": 1.38, "RPBE": 1.37}, {"member": "Cl*, 8 in the cell, or 6.9 a nm²", "note": "Its own record lists doubts. ", "rev-vdW-DF2": 1.17, "r²SCAN+rVV10": 1.11, "optB88-vdW": 1.43, "RPBE": 1.39}], "agreement": {"margin": 0.05, "all methods but RPBE": {"on_each_member's_sign": {"agree": 2, "disagree": 0}, "on_each_pair's_order": {"agree": 0, "disagree": 0, "too_close_to_tell": 1}}, "all methods": {"on_each_member's_sign": {"agree": 2, "disagree": 0}, "on_each_pair's_order": {"agree": 0, "disagree": 0, "too_close_to_tell": 1}}, "r²SCAN+rVV10 against rev-vdW-DF2": {"on_each_member's_sign": {"agree": 2, "disagree": 0}, "on_each_pair's_order": {"agree": 1, "disagree": 0}, "mean_difference": 0.005, "mean_absolute_difference_as_percent_of_the_mean_size": 5.4, "mean_absolute_difference_in_changes_between_members_as_percent_of_their_mean_size": 216.7}, "optB88-vdW against rev-vdW-DF2": {"on_each_member's_sign": {"agree": 2, "disagree": 0}, "on_each_pair's_order": {"agree": 0, "disagree": 0, "too_close_to_tell": 1}, "mean_difference": 0.205, "mean_absolute_difference_as_percent_of_the_mean_size": 17.1, "mean_absolute_difference_in_changes_between_members_as_percent_of_their_mean_size": 183.3}, "RPBE against rev-vdW-DF2": {"on_each_member's_sign": {"agree": 2, "disagree": 0}, "on_each_pair's_order": {"agree": 0, "disagree": 0, "too_close_to_tell": 1}, "mean_difference": 0.18, "mean_absolute_difference_as_percent_of_the_mean_size": 15.0, "mean_absolute_difference_in_changes_between_members_as_percent_of_their_mean_size": 133.3}}}]}